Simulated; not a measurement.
{"formula": "Cs3KTh2Te6", "space_group": "C2/m", "property": "orbital make-up of the electronic states", "method": {"name": "r²SCAN+rVV10, with Löwdin's projections of the states", "program": "our DFT code", "known_error": "In our tests on 61 crystals, our DFT code and VASP agreed within 0.05 eV on a centre and 1 point on a share nine times in ten, but another choice of orbitals often changes a share by 10 to 60% of itself, and typically moves a centre by 0.1 eV, or by 0.3 for an early metal's d and 0.7 for a metal's p."}, "notes": ["Our DFT code projects the states on free atoms' orbitals, made orthogonal by Löwdin's method, and our own script averages over energy, so counts and shares are approximate.", "A shell's centre is the mean energy of the middle 80% of its filled states, over all its element's atoms, and its marks are the means around their 10% and 90% points. Its count includes its share of the bonds, so a formally empty shell has one too.", "Energies are from the valence-band top, and states are counted down to −12 eV, or −17 for Cs 5p, K 3p, Th 6d, Te 5s and Te 5p. A shell may have gaps between its marks, so its centre is a mean and needn't be a level. Weight in a distant band can pull a mark far out, and the centre too.", "The shares of the highest filled and the lowest empty state are means over any states that are degenerate with them. Those within 0.3 eV can differ, since a flatter band nearby can outweigh that state.", "In reality the 5f states of Th are much changed by spin–orbit coupling and by correlation, which are left out, so their figures are only a rough guide.", "The rest of the states lies in shells that aren't named, such as most elements' outer s, or in no orbital, as between the atoms. Most metals' empty p shells aren't projected on, so their neighbours' counts and shares take in part of that weight.", "The empty d shell of Cs isn't projected on, so the other atoms' shares take in part of that weight.", "The d shell of Th is wide enough to take in part of the neighbours' states, so its weight in the filled states can be too high.", "The f shell of Th is empty in the free atom, so its count is mixed in from other states, and its weight in the filled states depends much on the projection.", "r²SCAN puts the empty f levels of Th too low, so their share of the lowest empty states can be too high.", "These states are calculated without spin–orbit coupling, which would split Cs 5p, Te 5p, Th 5f and Th 6d.", "The remaining notes are on the crystal's structure and ground state.", "The gap in r²SCAN+rVV10 is typically 20 to 30% too narrow, by our tests.", "With spin–orbit coupling a gap in r²SCAN+rVV10 is usually too narrow, so it needn't be nearer the real one than the gap without."], "structure": {"cell": {"a": 22.329, "b": 4.695, "c": 10.486, "beta": 108.77}, "sites": [["Cs", "2a", 0, 0, 0], ["Cs", "4i", 0.3464, 0, 0.6713], ["K", "2c", 0, 0, 0.5], ["Th", "4i", 0.3344, 0, 0.171], ["Te", "4i", 0.1721, 0, 0.6334], ["Te", "4i", 0.1803, 0, 0.0484], ["Te", "4i", 0.4746, 0, 0.2481]], "relaxed_in": "r²SCAN+rVV10", "starting_structure": "a calculated one from the Alexandria database"}, "values": {"filled_shells": {"Cs 5p": {"electrons_per_atom": 6.0, "centre_eV": -8.52, "lower_mark_eV": -9.0, "upper_mark_eV": -8.0}, "K 3p": {"electrons_per_atom": 6.0, "centre_eV": -13.14, "lower_mark_eV": -13.2, "upper_mark_eV": -13.1}, "Th 6d": {"electrons_per_atom": 2.4, "centre_eV": null, "lower_mark_eV": null, "upper_mark_eV": -0.9}, "Th 5f": {"electrons_per_atom": 0.6, "centre_eV": -0.94, "lower_mark_eV": -3.1, "upper_mark_eV": -0.4}, "Te 5s": {"electrons_per_atom": 1.7, "centre_eV": -9.9, "lower_mark_eV": -10.4, "upper_mark_eV": -8.8}, "Te 5p": {"electrons_per_atom": 4.8, "centre_eV": -1.36, "lower_mark_eV": -2.6, "upper_mark_eV": -0.4}}, "shares_within_0.3_eV_of_the_valence_band_top_percent": {"Te 5p": 86, "Th 6d": 7, "Th 5f": 5, "the rest": 3}, "shares_within_0.3_eV_of_the_conduction_band_bottom_percent": {"Th 6d": 67, "Th 5f": 8, "Te 5p": 7, "Te 5s": 1, "the rest": 17}, "shares_of_the_highest_filled_state_percent": {"Te 5p": 83, "Th 6d": 10, "Th 5f": 5, "the rest": 2}, "shares_of_the_lowest_empty_state_percent": {"Th 6d": 69, "Te 5p": 5, "Th 5f": 3, "the rest": 23}}, "ground_state": {"method": "r²SCAN+rVV10", "program": "our DFT code", "energy_above_hull_meV_per_atom": 13, "magnetic_order": "none"}, "notes_on_the_results": {"notes": ["Part of Th 6d lies far down, among the s bands, which pull its lower mark down to −8.8 eV, and can pull its centre too, which comes out at −2.47 eV, so neither is given as a value.", "The highest energy at which Cs 5p holds most of the states is −7.79 eV, and the next band begins 4.65 eV above that. The highest energy at which K 3p holds most of the states is −13.09 eV, and the next band begins 2.30 eV above that."]}, "run_times": {"this_property": ["Our DFT code, r²SCAN+rVV10 single point with density of states (12 atoms, 108 k-points, 864-point k-mesh for the density of states): 2.2 min on 16 vCPUs (Intel Xeon)."]}}